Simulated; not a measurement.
{"formula": "Y2Nb2GeSi", "space_group": "P4mm", "property": "magnetic ground state among collinear orders", "method": {"name": "r²SCAN", "program": "dft", "known_error": "On metals with no moment on V to Ni or in an f shell in our tests, it told rightly whether a magnet has a net moment or is an antiferromagnet in 4 of 7, gave moments to 7 of 18 that have no magnetic order, and made weak magnets' moments several times too large. Its competing phases and elements may have used any of our builds. Put on one zero, their energies agreed within 0.13 meV per atom in nine of ten, but about one magnetic run in fifty ended in another state."}, "notes": ["The moments are spins alone, and a site's is that within a sphere whose radius is about 0.4 of its atom's shortest bond.", "A label such as Y1 counts that element's sites, in the structure's order.", "The polarisation is averaged over about 0.1 eV.", "r²SCAN can give a metal moments that are too large, or that the real one lacks, and can choose the wrong order."], "caution": "Some of these results are doubtful; see the notes after them.", "structure": {"cell": {"a": 4.006, "c": 7.868}, "sites": [["Y", "1a", 0, 0, 0], ["Y", "1b", 0.5, 0.5, 0.2937], ["Nb", "2c", 0.5, 0, 0.6511], ["Ge", "1a", 0, 0, 0.407], ["Si", "1b", 0.5, 0.5, 0.8848]], "relaxed_in": "r²SCAN", "starting_structure": "a calculated one from the Open Quantum Materials Database"}, "values": {"magnetic_order": "ferromagnetic", "kind_of_order_is_decided_in_this_method": true, "net_moment_μB_per_formula_unit": 1.36, "magnetisation_T": 0.13, "site_moments_μB": {"Y1": 0.22, "Y2": 0.22, "Nb": 0.06}, "spin_polarisation_at_fermi_level_percent": 36, "list_of_orders": [{"order": "parallel spins", "energy_meV_per_magnetic_atom": 0}, {"order": "spins opposed in all of the Y1–Y2 pairs at 6.24 Å", "energy_meV_per_magnetic_atom": 5.4}, {"order": "no moments", "energy_meV_per_magnetic_atom": 97}]}, "ground_state": {"method": "r²SCAN", "program": "dft", "energy_above_hull_meV_per_atom": 13}, "notes_on_the_results": {"notes": ["By their coarse meshes of k-points, the list's energies can be several meV off.", "This is the lowest state found from eight collinear starts. The list's distances and energies, per Y, are from rougher runs with fewer k-points, on the structure relaxed from parallel spins. With the full k-points, and relaxed only where that promised a gain, the best other state lies 8.4 meV per Y higher."]}}